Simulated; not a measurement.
{"formula": "NiPdCuAl", "space_group": "F-43m", "property": "Bader charges", "method": {"name": "r²SCAN, with Bader's analysis of the density", "program": "our DFT code", "known_error": "In our tests on over 100 crystals, our DFT code's and VASP's mean charges of an element differed by 0.01 e in the median, and by about 0.3 e at most, in perchlorates, where our DFT code's match a calculation with all the electrons."}, "notes": ["A Bader charge is not an oxidation state: in a salt it's usually smaller, and in an alloy it also counts how the atoms share the space.", "Our own script averages the atoms' charges, and gives any maximum of the density on a bond between two like atoms of a non-metal or metalloid to those atoms.", "Electrons between the atoms, as in an electride, count as an atom's unless the density has a maximum there."], "structure": {"cell": {"a": 5.848}, "sites": [["Ni", "4a", 0, 0, 0], ["Pd", "4b", 0.5, 0.5, 0.5], ["Cu", "4c", 0.25, 0.25, 0.25], ["Al", "4d", 0.75, 0.75, 0.75]], "relaxed_in": "r²SCAN", "starting_structure": "a calculated one from the Alexandria database"}, "values": {"mean_charges_e": {"Ni": -0.59, "Pd": -1.32, "Cu": 0.06, "Al": 1.86}, "mean_basin_volumes_Å3": {"Ni": 13.9, "Pd": 18.8, "Cu": 11.1, "Al": 6.2}}, "ground_state": {"method": "r²SCAN", "program": "our DFT code", "energy_above_hull_meV_per_atom": 63, "magnetic_order": "none"}, "run_times": {"this_property": ["Our DFT code, r²SCAN single point with Bader charges (4 atoms, 16×16×16 k-mesh): 18 s on 4 vCPUs (Intel Xeon)."]}}